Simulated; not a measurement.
{"formula": "Be", "space_group": "P6_3/mmc", "property": "the optical frequencies, with the atoms that move in each", "method": {"name": "lattice dynamics at Γ, starting from the crystal as relaxed in rVV10", "program": "VASP 6.6.1", "run_in": "rVV10", "as_run": ["VASP calculated the vibrations at Γ from displacements in rVV10, for the relaxed crystal."], "in_general": "The harmonic frequencies at the zone centre of the primitive cell are calculated in the ground state's own method and magnetic order, for a metal or an insulator. They leave out the longitudinal shift, anharmonicity and the rest of the zone, so they can't show that a crystal is stable. Against 15 or more crystals' measurements, r²SCAN's and HSE06's highest frequency was typically 2 or 3% off, more if soft. Our DFT code gives the force constants, or VASP the forces on displaced atoms, from which our own scripts take them. The scripts impose the crystal's symmetry and the acoustic sum rule, and find the modes."}, "notes": ["VASP calculated the vibrations at Γ from displacements in rVV10, for the relaxed crystal."], "values": {"lowest_optical_vibration_at_Γ_in_cm⁻¹": 470, "highest_vibration_at_Γ_without_the_longitudinal_shift_in_cm⁻¹": 715}, "structure": {"cell": {"a": 2.252, "c": 3.554}, "sites": [["Be", "2c", "1/3", "2/3", 0.25]], "relaxed_in": "rVV10", "starting_structure": "a measured one from the Crystallography Open Database"}, "notes_on_the_results": {"notes": ["Optical vibrations at Γ in cm⁻¹: 470 (×2), 715.", "The root mean square of all the frequencies at Γ, with the three acoustic ones as zero, is 399 cm⁻¹."]}, "run_times": {"this_calculation": ["VASP, rVV10 forces in one displaced cell for Γ phonons, 2 runs (2 atoms, 15,979 k-points): 26 to 54 s each on 16 vCPUs (AMD EPYC)."]}}